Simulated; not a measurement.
{"formula": "Mn2PtAuSb2", "space_group": "R3m", "property": "magnetic moments under pressure", "method": {"name": "r²SCAN, from cells of slightly less and more volume with the shape and atoms relaxed, at 0 K", "program": "dft", "known_error": "In our tests of r²SCAN on three strongly magnetic metals, the net moment's fall with pressure was within 12% of the measured one in two of them, but three times too small in YFe₂, and in 29 crystals whose d ln m/d ln V was 1 or more, another meta-GGA found no magnetic order in half, and typically differed by a factor of two in the rest."}, "notes": ["r²SCAN can give V, Cr or Mn moments that are too large, or that the real metal lacks, and may then make it far too soft. In one test, on ten metals in which a third or more of the atoms were of those elements and had at least 1 μB, three bulk moduli were 24 to 43% below the measured ones, and the rest within 18%.", "The values leave out spin–orbit coupling.", "The remaining notes are on the crystal's structure and ground state.", "r²SCAN can give a metal moments that are too large, or that the real one lacks, and can choose the wrong order.", "r²SCAN's large moments on Mn made several metals' volumes over 5% too large in our tests."], "structure": {"cell": {"a": 4.461, "c": 21.947}, "sites": [["Mn", "3a", 0, 0, 0], ["Mn", "3a", 0, 0, 0.4946], ["Pt", "3a", 0, 0, 0.1214], ["Au", "3a", 0, 0, 0.6231], ["Sb", "3a", 0, 0, 0.2438], ["Sb", "3a", 0, 0, 0.75]], "relaxed_in": "r²SCAN", "starting_structure": "a calculated one from the Alexandria database"}, "values": {"log_moment_slope_with_log_volume": 0.22, "hydrostatic_bulk_modulus_GPa": 102}, "ground_state": {"method": "r²SCAN", "program": "dft", "energy_above_hull_meV_per_atom": 15, "magnetic_order": "ferromagnetic"}, "notes_on_the_results": {"notes": ["With 2% less and more volume (steps of 0.02 in ln V), and the shape and atoms relaxed, in the same magnetic order, the pressure changes by +2.13 and −1.94 GPa, which is a bulk modulus of 102 GPa. Each 1% of volume changes a by 0.33% and c by 0.34%.", "The integral of the spin density's size, which is 1.60 μB per atom, changes by −0.45% when squeezed and by +0.44% when stretched, so d ln m/d ln V is 0.22. The net moment changes by −0.019 and +0.014 μB per formula unit."]}, "run_times": {"this_property": ["r²SCAN relaxation in a fixed cell, 5 runs (6 atoms, 864 k-points, spin-polarised): from 19 s (3 steps) to 47 s (4 steps) on 16 vCPUs (Intel Xeon), summing to 2.7 min."]}}